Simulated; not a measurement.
{"formula": "Er2Cu2O5", "space_group": "Pna2_1", "property": "effective masses", "method": {"name": "r²SCAN without spin–orbit coupling or phonons, as the bare bands' conductivity masses, averaged over each edge's carriers at 300 K", "program": "Our DFT code and BoltzTraP2 26.3.1"}, "notes": ["A carrier's mass is the harmonic mean over directions.", "The distance to the next band is the least at one k-point, among the states within 0.1 eV of the edge.", "Real 4f levels, which are left out, can lie within the gap, and then take the place of a band edge.", "The moments are held in their order, which a real crystal may have lost at 300 K. Another order, even of nearly the same energy, can halve or double a heavy mass.", "Values are capped at 50 mₑ. A heavier mass is only rough, and the interpolation's noise can make it far too light.", "Coordinates of k are in the reciprocal axes of the conventional cell.", "The remaining notes are on the crystal's structure and ground state.", "Er is calculated as trivalent, with its 4f electrons held in the core, so their moment and levels are left out. Its PAW file is pslibrary's, regenerated with an added f projector that was set by agreement with VASP.", "r²SCAN can choose the wrong magnetic order, or give one to a crystal that really has none."], "caution": "Some of these results are doubtful; see the notes after them.", "structure": {"cell": {"a": 10.733, "b": 3.448, "c": 12.366}, "sites": [["Er", "4a", 0.0428, 0.2192, 0], ["Er", "4a", 0.2075, 0.2184, 0.3287], ["Cu", "4a", 0.0113, 0.3426, 0.7169], ["Cu", "4a", 0.2381, 0.153, 0.6125], ["O", "4a", 0.0718, 0.2792, 0.5664], ["O", "4a", 0.0759, 0.7247, 0.3561], ["O", "4a", 0.1248, 0.3335, 0.1644], ["O", "4a", 0.1744, 0.7212, 0.9734], ["O", "4a", 0.1774, 0.215, 0.7635]], "relaxed_in": "r²SCAN", "starting_structure": "a measured one from the Crystallography Open Database"}, "values": {"electron_mass_mₑ": 9.6, "electron_masses_by_direction_mₑ": {"along b": 5.2, "along a": 8.7, "along c": "over 50"}, "electron_density_of_states_mass_mₑ": 12, "effective_density_of_conduction_states_at_300_K_per_cm3": 9.9e+20, "conduction_bottom_at": "near k = (0.39, 0, 0)", "distance_to_the_next_conduction_band_of_its_spin_eV": 0.0, "hole_mass_mₑ": 12, "hole_masses_by_direction_mₑ": {"along c": 10, "along a": 11, "along b": 18}, "hole_density_of_states_mass_mₑ": 11, "effective_density_of_valence_states_at_300_K_per_cm3": 8.8e+20, "valence_top_at": "zone-boundary point k = (0, 0, 0.5)", "distance_to_the_next_valence_band_of_its_spin_eV": 0.0}, "ground_state": {"method": "r²SCAN", "program": "our DFT code", "energy_above_hull_meV_per_atom": 30, "magnetic_order_without_4f_moments": "antiferromagnetic"}, "notes_on_the_results": {"notes": ["Electrons, whose edge lies at a point near k = (0.39, 0, 0): 5.19 mₑ along b, 8.66 along a and 260 along c, with a harmonic mean of 9.61. Their density-of-states mass, with all bands and valleys, is 11.6 mₑ. At the edge's own wavevector, the next band of its spin lies 0.02 eV higher. Among the states within 0.1 eV of the edge, that vertical distance falls to zero.", "The gap of these bands, 1.46 eV, is well under HSE06's, 3.62, but HSE06 can overstate the gaps of such compounds, so either may be the nearer.", "The remaining notes are on the crystal's structure and ground state.", "Without a U, the gap in r²SCAN of a compound with moments on an open d shell can be several times too narrow."], "on_the_method": {"known_error": "We have no test on magnets or on bands as narrow as its electrons' and holes', whose masses depend strongly on the functional, and whose real carriers often hop as small polarons."}}, "run_times": {"this_property": ["Our DFT code, r²SCAN single point with band energies, 8 runs (36 atoms, 108 k-points, spin-polarised): from 67 s (bands at 1 k-point) to 5.1 min (bands at 160 k-points) on 16 vCPUs (AMD EPYC), summing to 31 min.", "BoltzTraP2, band interpolation and Boltzmann transport (36 atoms, 16 bands, 494 irreducible k-points): 8 s on 4 vCPUs (AMD EPYC).", "Together these used 8.2 vCPU-hours."]}}